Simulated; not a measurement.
{"formula": "Ti4Nb2Sn3C3", "space_group": "C2/c", "property": "plasma frequency and Fermi velocity", "method": {"name": "r²SCAN", "program": "The DFT code and BoltzTraP2 26.3.1", "known_error": "In our tests on 28 metals, its plasma frequencies missed the measured ones by 13% in the median and were mostly too high, most of all in the magnets Fe and FeSn, at 1.7 and 2.6 times the measured."}, "notes": ["BoltzTraP2 interpolated the bands from 3472 irreducible k-points. The sums over the Fermi surface are at 300 K, without spin–orbit coupling. The plasma frequency is Drude's, unscreened. All electrons are taken to have one mean free path λ, which isn't calculated. Correlations that make electrons heavier are left out."], "structure": {"cell": {"a": 9.509, "b": 5.498, "c": 14.257, "beta": 102.76}, "sites": [["Ti", "8f", 0.1106, 0.0809, 0.0826], ["Ti", "8f", 0.2214, 0.0846, 0.4174], ["Nb", "8f", 0.057, 0.4154, 0.9167], ["Sn", "4e", 0, 0.9204, 0.25], ["Sn", "8f", 0.1686, 0.4143, 0.2497], ["C", "4c", 0.25, 0.25, 0], ["C", "8f", 0.0849, 0.2455, 0.5]], "relaxed_in": "r²SCAN", "starting_structure": "a calculated one from the Open Quantum Materials Database"}, "values": {"plasma_frequency_eV": 3.82, "rms_fermi_velocity_1e5_m_per_s": 4.2, "resistivity_times_mean_free_path_1e-16_ohm_m2": 16.7, "lowest_plasma_frequency_eV": 2.19, "highest_plasma_frequency_eV": 4.42, "resistivity_times_mean_free_path_along_best_axis_1e-16_ohm_m2": 13.0, "resistivity_times_mean_free_path_along_worst_axis_1e-16_ohm_m2": 35.5}, "ground_state": {"method": "r²SCAN", "program": "dft", "energy_above_hull_meV_per_atom": 0, "magnetic_order": "none"}, "notes_on_the_results": {"notes": ["The plasma frequency is 4.42 eV along b, 4.40 along a and 2.19 normal to the ab plane, with a root mean square of 3.82. On their own k-mesh, these sums have 0.48 states per eV and atom at the Fermi level.", "The resistivity times λ is 13.0 × 10⁻¹⁶ Ω m² along b, 13.4 at 2° from a and 35.5 at 2° from the normal to the ab plane, with a harmonic mean of 16.7."]}, "run_times": {"this_property": ["r²SCAN single point with band energies, 13 runs (24 atoms, 144 k-points): from 26 s (bands at 64 k-points) to 2.4 min (bands at 607 k-points) on 16 vCPUs, summing to 18 min.", "BoltzTraP2, band interpolation and Boltzmann transport, 4 runs (24 atoms, 11 bands): from 3 s (64 irreducible k-points) to 9 s (1,214 irreducible k-points) on 4 vCPUs (AMD EPYC), summing to 20 s.", "BoltzTraP2, band interpolation and Boltzmann transport (24 atoms, 11 bands, 3,472 irreducible k-points): 33 s on 32 vCPUs (Intel Xeon).", "Together these used 5.0 vCPU-hours."]}}